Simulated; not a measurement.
{"formula": "LiTiO(AsO4)", "space_group": "Pnma", "property": "effective masses", "method": {"name": "r²SCAN without spin–orbit coupling or phonons, as the bare bands' conductivity masses, averaged over each edge's carriers at 300 K", "program": "The DFT code and BoltzTraP2 26.3.1"}, "notes": ["A carrier's mass is the harmonic mean over directions.", "The distance to the next band is the least at one k-point, among the states within 0.1 eV of the edge.", "Values are capped at 50 mₑ. A heavier mass is only rough, and the interpolation's noise can make it far too light.", "Coordinates of k are in the reciprocal axes of the conventional cell.", "The remaining notes are on the crystal's structure and ground state.", "In a wide-gap oxide of Ti, V, Nb, Ta, Mo or W, the gap in r²SCAN is typically 0 to 15% below the measured edge of absorption, by our tests."], "caution": "Some of these results are doubtful; see the notes after them.", "structure": {"cell": {"a": 7.506, "b": 6.589, "c": 7.46}, "sites": [["Li", "4a", 0, 0, 0], ["Ti", "4c", 0.1641, 0.25, 0.2756], ["As", "4c", 0.3734, 0.25, 0.8694], ["O", "4c", 0.0627, 0.25, 0.5099], ["O", "4c", 0.1888, 0.25, 0.9993], ["O", "4c", 0.3845, 0.25, 0.3348], ["O", "8d", 0.126, 0.5459, 0.2352]], "relaxed_in": "r²SCAN", "starting_structure": "a calculated one from the Materials Project"}, "values": {"electron_mass_mₑ": 8.7, "electron_masses_by_direction_mₑ": {"along b": 3.3, "along a": 32, "along c": "over 50"}, "electron_density_of_states_mass_mₑ": 22, "effective_density_of_conduction_states_at_300_K_per_cm3": 2.6e+21, "conduction_bottom_at": "near k = (0.04, 0.43, 0.04)", "distance_to_the_next_conduction_band_eV": 0.0, "hole_mass_mₑ": 3.1, "hole_masses_by_direction_mₑ": {"along b": 2.1, "along a": 3.8, "along c": 4.7}, "hole_density_of_states_mass_mₑ": 5.1, "effective_density_of_valence_states_at_300_K_per_cm3": 2.9e+20, "valence_top_at": "zone-boundary point k = (0, 0, 0.5)", "distance_to_the_next_valence_band_eV": 0.0}, "ground_state": {"method": "r²SCAN", "program": "dft", "energy_above_hull_meV_per_atom": 0, "magnetic_order": "none"}, "notes_on_the_results": {"notes": ["Electrons, whose edge lies at a point near k = (0.04, 0.43, 0.04): 3.34 mₑ along b, 32.1 along a and 63 along c, with a harmonic mean of 8.65. Their density-of-states mass, with all bands and valleys, is 21.8 mₑ. At the edge's own wavevector, the next band lies 0.04 eV higher. Among the states within 0.1 eV of the edge, that vertical distance falls to zero.", "Two bands meet at the valence top."], "on_the_method": {"known_error": "We have no test on bands as narrow as its electrons' and holes', whose masses depend strongly on the functional, and whose real carriers often hop as small polarons."}}, "run_times": {"this_property": ["r²SCAN single point with band energies, 6 runs (32 atoms, 36 k-points): from 10 s (bands at 39 k-points) to 35 s (bands at 320 k-points) on 16 vCPUs (AMD EPYC), summing to 2.6 min.", "r²SCAN single point with band energies (32 atoms, 36 k-points, bands at 2 k-points): 12 s on 4 vCPUs (AMD EPYC).", "BoltzTraP2, band interpolation and Boltzmann transport (32 atoms, 14 bands, 729 irreducible k-points): 14 s on 4 vCPUs (AMD EPYC).", "Together these used 44 vCPU-minutes."]}}